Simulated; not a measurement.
{"material": "amorphous Si₉₅H₅ at 2.335 g/cm³", "family": "covalent amorphous films", "design": {"base": "Si", "second": "H", "second_percent": 5, "third": null, "third_percent": 0, "fourth": null, "fourth_percent": 0, "packing": 101}, "nominal_atomic_percent": {"H": 5.0, "Si": 95.0}, "method": "One cell of this glass, which learned potentials quenched from the melt and DFT then relaxed. One cell's values scatter about the glass's. Springs hindered gas molecules from forming while it was hot, and where there is Si they also hinder any O from bonding to C or H. The density is an input. So fast a quench leaves far more dangling bonds than a real film has, and the composition may really crystallise or unmix. VASP then calculated the cells in r²SCAN+rVV10 at one k-point, without spin. A cell counts as relaxed if no force is over 0.15 eV/Å. A learned potential proposes how the ions follow a strain or a field, and directions in which it slides are pinned. That can leave one cell's modulus a fifth too high. The moduli are Voigt's averages, an upper bound. Neighbours are counted within 0.4 Å of the sum of their covalent radii but not across four-membered rings, and their means are over the atoms other than hydrogen. The mean bond length averages each kind of bond's median, and leaves out bonds to hydrogen. The formation energy is from the elements' crystals and molecules, whose runs had their own cutoff and k-meshes, with no correction. The electrons' responses are plain r²SCAN's. The spectrum is of independent electrons on a finer mesh, with the empty bands raised by HSE06's shift. The index is at 633 nm, from ε∞ in a finite field, with that spectrum's dispersion. A defect's absorption can pull a cell's index below √ε∞.", "check_against_measurements": {"summary": "Against measurements on deposited films, at their measured densities, this method's mean error, and its root-mean-square error in a change, were: Young's modulus 15% high and 31% (9 cases, and 4 with no value); index 31% high and 76% (10 cases, and 7 with no value); dielectric constant κ 4% low and 23% (13 cases, and 1 with no value). Over amorphous materials of all sorts, they were 1% high and 2% for 50 bond lengths, and 1% high and 13% for 53 coordination numbers. The index did no better than predicting no change. No formation energy or thermal conductivity was compared.", "properties": {"Young's modulus": {"bar": "missed, with an error in a change of 31%, against a bar of 22% and 143% for predicting no change", "least_change_taken_as_resolved": "37%"}, "dielectric constant κ": {"bar": "missed, with an error in a change of 23%, against a bar of 15% and 40% for predicting no change", "least_change_taken_as_resolved": "27%"}, "mean bond length": {"bar": "missed, with an error in a change of 2.7% among films, against a bar of 2% and 22% for predicting no change", "least_change_taken_as_resolved": "4%"}, "mean coordination number": {"bar": "missed, with an error in a change of 13% (15% among films), against a bar of 10% and 69% for predicting no change", "least_change_taken_as_resolved": "17%"}}, "failed": {"refractive index": "an error in a change of 76%, against a bar of 3.5% and 18% for predicting no change"}}, "atoms_in_the_cell": {"H": 6, "Si": 99}, "density_g_per_cm3": 2.335, "youngs_modulus_gpa": 116.487, "mean_coordination": 4.01, "mean_bond_length_angstrom": 2.347, "formation_energy_ev_per_atom": 0.267, "pressure_gpa": 1.246, "bulk_modulus_gpa": 79.109, "shear_modulus_gpa": 46.424, "hse06_gap_between_levels_at_gamma_ev": 0.207, "failures": ["It gave no response to a field. The electrons didn't reach self-consistency."], "structure_from_the_learned_potential": {"cubic_cell_side_angstrom": 12.56, "positions_angstrom": {"H": [[6.998, 0.614, 10.749], [5.127, 5.278, 5.642], [8.807, 3.961, 10.497], [8.537, 1.818, 9.509], [3.623, 10.55, 7.321], [11.994, 10.035, 2.972]], "Si": [[5.611, 1.836, 8.333], [8.998, 2.328, 6.236], [10.714, 8.851, 6.458], [0.094, 9.942, 7.421], [11.55, 0.462, 8.74], [0.424, 4.266, 4.86], [7.849, 6.068, 6.443], [3.289, 6.078, 2.746], [2.004, 0.708, 6.36], [4.712, 3.968, 8.189], [1.424, 8.016, 7.33], [4.275, 2.537, 4.905], [6.7, 7.083, 4.727], [1.279, 10.829, 9.34], [8.466, 11.02, 11.08], [7.837, 1.239, 8.05], [6.679, 8.292, 9.789], [0.653, 1.931, 12.116], [3.901, 4.529, 6.061], [12.151, 8.747, 11.654], [7.322, 0.169, 3.849], [5.593, 5.775, 3.144], [9.586, 2.725, 2.359], [9.487, 11.643, 3.9], [11.36, 5.513, 11.416], [6.332, 3.004, 12.385], [5.784, 1.498, 10.671], [2.271, 5.668, 4.815], [0.088, 7.658, 1.201], [12.017, 5.398, 1.037], [9.292, 8.712, 2.006], [11.468, 0.018, 4.748], [4.231, 0.369, 1.223], [1.255, 10.397, 11.661], [3.164, 7.922, 8.868], [7.953, 2.374, 4.041], [7.054, 10.406, 6.705], [8.132, 12.249, 0.488], [7.791, 8.843, 3.723], [11.143, 1.416, 6.596], [5.882, 3.406, 3.436], [1.571, 7.857, 5.076], [10.655, 12.005, 10.67], [5.252, 7.537, 8.1], [8.735, 6.638, 1.111], [3.674, 5.176, 11.492], [9.844, 9.021, 10.999], [8.383, 2.034, 0.433], [0.36, 0.331, 1.26], [6.437, 5.531, 8.223], [4.429, 0.873, 6.548], [0.35, 6.912, 10.427], [1.309, 0.463, 8.718], [11.764, 11.282, 0.089], [5.98, 5.221, 11.827], [0.805, 11.278, 5.519], [2.365, 1.555, 10.516], [9.355, 7.415, 7.666], [9.352, 6.707, 11.416], [11.571, 3.972, 9.727], [2.437, 1.379, 3.984], [11.576, 1.424, 2.864], [9.793, 10.963, 1.554], [0.594, 2.744, 6.658], [7.395, 6.135, 10.271], [5.882, 9.827, 2.692], [2.351, 12.147, 2.451], [10.621, 5.462, 8.147], [2.204, 9.975, 3.851], [2.224, 8.175, 2.084], [10.111, 5.038, 2.332], [3.018, 3.707, 9.795], [4.46, 10.069, 4.546], [2.61, 7.173, 11.01], [8.659, 9.198, 8.961], [0.251, 6.24, 8.182], [3.446, 10.203, 8.773], [1.021, 3.701, 1.056], [3.183, 4.413, 1.068], [7.388, 11.458, 8.832], [6.376, 6.576, 1.097], [5.743, 11.874, 5.42], [4.761, 2.677, 1.489], [11.307, 1.851, 10.661], [5.124, 11.166, 10.06], [5.56, 8.619, 6.079], [9.159, 2.569, 10.911], [6.365, 9.815, 11.465], [11.419, 8.651, 2.854], [1.057, 4.098, 8.578], [3.041, 8.888, 0.022], [11.805, 7.587, 4.834], [9.599, 4.59, 6.258], [10.956, 5.394, 4.528], [0.808, 2.806, 3.172], [5.374, 8.728, 0.69], [6.291, 11.975, 1.9], [8.941, 9.993, 5.403], [4.043, 0.199, 11.425]]}}, "structure_relaxed_by_dft": {"cubic_cell_side_angstrom": 12.56, "positions_angstrom": {"H": [[7.089, 0.602, 10.738], [5.162, 5.324, 5.632], [8.905, 3.933, 10.593], [8.569, 1.79, 9.493], [3.573, 10.509, 7.327], [12.02, 10.023, 2.947]], "Si": [[5.632, 1.85, 8.35], [8.966, 2.336, 6.204], [10.701, 8.861, 6.447], [0.067, 9.935, 7.444], [11.569, 0.525, 8.761], [0.421, 4.291, 4.89], [7.839, 6.092, 6.429], [3.266, 6.099, 2.739], [1.962, 0.714, 6.365], [4.721, 3.972, 8.168], [1.393, 7.997, 7.357], [4.323, 2.558, 4.901], [6.675, 7.08, 4.711], [1.26, 10.846, 9.341], [8.496, 10.937, 11.29], [7.812, 1.196, 7.967], [6.638, 8.25, 9.818], [0.714, 1.936, 12.138], [3.931, 4.561, 6.036], [12.184, 8.641, 11.533], [7.295, 0.2, 3.868], [5.569, 5.801, 3.119], [9.631, 2.744, 2.359], [9.454, 11.654, 3.944], [11.35, 5.414, 11.418], [6.377, 3.011, 12.426], [5.895, 1.517, 10.682], [2.275, 5.686, 4.829], [0.081, 7.642, 1.142], [12.004, 5.383, 1.052], [9.3, 8.726, 2.008], [11.445, 0.012, 4.779], [4.23, 0.381, 1.219], [1.177, 10.362, 11.645], [3.152, 7.89, 8.868], [7.973, 2.4, 4.004], [6.93, 10.382, 6.591], [8.151, 12.271, 0.581], [7.8, 8.822, 3.719], [11.116, 1.447, 6.606], [5.905, 3.431, 3.415], [1.595, 7.869, 5.122], [10.57, 12.031, 10.614], [5.244, 7.539, 8.088], [8.715, 6.662, 1.105], [3.721, 5.184, 11.482], [9.871, 8.988, 11.03], [8.419, 2.037, 0.475], [0.362, 0.372, 1.303], [6.443, 5.54, 8.204], [4.404, 0.899, 6.568], [0.379, 6.777, 10.432], [1.336, 0.497, 8.737], [11.754, 11.394, 0.094], [6.027, 5.21, 11.814], [0.776, 11.27, 5.531], [2.438, 1.572, 10.53], [9.332, 7.456, 7.667], [9.375, 6.682, 11.416], [11.538, 3.917, 9.683], [2.495, 1.389, 3.974], [11.605, 1.464, 2.92], [9.808, 10.983, 1.608], [0.592, 2.727, 6.637], [7.43, 6.113, 10.248], [5.892, 9.833, 2.711], [2.344, 12.144, 2.446], [10.595, 5.502, 8.153], [2.163, 9.902, 3.858], [2.211, 8.181, 2.04], [10.098, 5.067, 2.355], [3.026, 3.732, 9.78], [4.412, 10.067, 4.51], [2.624, 7.157, 11.016], [8.601, 9.208, 9.024], [0.248, 6.202, 8.17], [3.424, 10.178, 8.788], [1.039, 3.714, 1.073], [3.194, 4.442, 1.055], [7.331, 11.362, 8.677], [6.344, 6.601, 1.07], [5.664, 11.908, 5.371], [4.752, 2.69, 1.478], [11.339, 1.834, 10.767], [5.155, 11.191, 9.989], [5.474, 8.59, 6.03], [9.159, 2.49, 10.92], [6.361, 9.839, 11.438], [11.441, 8.637, 2.821], [1.048, 4.063, 8.563], [3.024, 8.9, 12.544], [11.815, 7.599, 4.826], [9.569, 4.601, 6.271], [10.942, 5.41, 4.548], [0.846, 2.831, 3.206], [5.371, 8.775, 0.683], [6.281, 11.987, 1.925], [8.895, 9.984, 5.418], [4.138, 0.226, 11.413]]}}, "run_times": ["melt and quenches on learned NEPs in LAMMPS, and an anneal on PET-MAD-S 1.6, 6 runs (101 to 106 atoms): 2,542 to 4,258 s each on 4 vCPUs (AMD EPYC, Intel Xeon).", "r²SCAN+rVV10 relaxation in VASP, 6 runs (101 to 106 atoms): 169 to 463 s each on 16 vCPUs (AMD EPYC, Intel Xeon).", "r²SCAN response to a field in VASP, 3 runs (101 to 106 atoms): 1,038 to 1,830 s each on 16 vCPUs (AMD EPYC, Intel Xeon).", "r²SCAN+rVV10 force constants in VASP, 3 runs (101 to 106 atoms): 421 to 549 s each on 16 vCPUs (AMD EPYC, Intel Xeon).", "r²SCAN+rVV10 elastic constants in VASP, 6 runs (101 to 106 atoms): 527 to 889 s each on 16 vCPUs (AMD EPYC, Intel Xeon).", "HSE06 levels in VASP, 4 runs (101 to 106 atoms): 64 to 91 s each on 16 vCPUs (AMD EPYC).", "r²SCAN optical spectrum in VASP, 4 runs (101 to 106 atoms): 168 to 372 s each on 16 vCPUs (AMD EPYC, Intel Xeon).", "r²SCAN response to a field in VASP, with no result: 3,116 s on 16 vCPUs (AMD EPYC)."]}